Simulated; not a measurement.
{"formula": "CaInSnBi", "space_group": "Pmmm", "property": "relaxed structure and formation energy", "method": {"name": "r²SCAN+rVV10", "program": "dft"}, "notes": ["A learned potential took the relaxation's first steps, and DFT finished it. No distortion of lower symmetry was looked for, except any that an order of spins or orbitals brings, so the crystal may be unstable against one.", "The values with spin–orbit coupling rest on a further run, with no atom moved. All the others leave it out.", "The hull is built from a list of measured and predicted phases of these elements, in the same method. Most of those were relaxed by a learned potential and then loosely by DFT, which in a few left the potential's cell as it was.", "Without spin–orbit coupling, which lowers free atoms of Tl, Pb, Bi and Po, the cohesive energy is too high.", "The states at the Fermi level are averaged over about 0.1 eV.", "Our list of phases has no other structure of this formula, so none was compared."], "values": {"formation_energy_eV_per_atom": -0.432, "energy_above_hull_meV_per_atom": 67, "cohesive_energy_eV_per_atom": 3.15, "band_gap_eV": 0.0, "states_at_fermi_level_per_eV_per_atom": 0.45, "unenhanced_sommerfeld_coefficient_mJ_per_K2_per_mol_of_atoms": 1.05, "density_g_per_cm3": 7.28, "volume_Å3_per_atom": 27.53, "magnetic_order": "none", "formation_energy_with_spin_orbit_eV_per_atom": -0.427, "band_gap_with_spin_orbit_eV": 0.0, "states_at_fermi_level_with_spin_orbit_per_eV_per_atom": 0.46, "dimensions_of_bonding": 3, "is_polar": false, "nearest_neighbours_Å": {"Ca–Bi": 3.32, "In–Sn": 3.32}, "neighbours": {"Ca": "4 Bi at 3.32 Å, 4 Sn at 3.43 Å and 4 In at 3.43 Å [cuboctahedron]", "In": "4 Sn at 3.32 Å, 4 Bi at 3.43 Å and 4 Ca at 3.43 Å", "Sn": "4 In at 3.32 Å, 4 Ca at 3.43 Å and 4 Bi at 3.43 Å [cuboctahedron]", "Bi": "4 Ca at 3.32 Å, 4 In at 3.43 Å and 4 Sn at 3.43 Å [cuboctahedron]"}, "lowest_mixture_of_other_formulas": [{"formula": "CaInBi", "space_group": "Cmcm", "share_of_atoms": 0.75, "formation_energy_eV_per_atom": -0.665, "structure_is_by_analogy": true}, {"formula": "Sn", "share_of_atoms": 0.25}], "energy_above_that_mixture_meV_per_atom": 67}, "structure": {"cell": {"a": 4.679, "b": 4.699, "c": 5.01}, "sites": [["Ca", "1a", 0, 0, 0], ["In", "1g", 0, 0.5, 0.5], ["Sn", "1d", 0.5, 0, 0.5], ["Bi", "1f", 0.5, 0.5, 0]], "relaxed_in": "r²SCAN+rVV10", "before_relaxation": {"source": "a calculated one from the Alexandria database", "space_group": "Pmmm", "cell": {"a": 4.593, "b": 4.761, "c": 5.239}, "sites": [["Ca", "1a", 0, 0, 0], ["In", "1g", 0, 0.5, 0.5], ["Sn", "1d", 0.5, 0, 0.5], ["Bi", "1f", 0.5, 0.5, 0]]}}, "notes_on_the_results": {"notes": ["The formation energy is relative to fcc Ca, fcc In, grey Sn and rhombohedral Bi.", "No lower state came from starting with parallel or opposed spins."], "on_the_method": {"known_error": "On compounds with a large volume per atom in our tests, it missed measured formation enthalpies by 0.06 eV per atom and volumes by 1.7% on average. Its competing phases and elements may have used any of our builds. Put on one zero, their energies agreed within 0.13 meV per atom in nine of ten, but about one magnetic run in fifty ended in another state."}}, "run_times": {"relaxation_and_ground_state": ["The learned potential PET-MAD, first guess at the structure, which DFT may not use (4 atoms): 13 s on 4 vCPUs (AMD EPYC).", "r²SCAN+rVV10 single point, 10 runs: from 6 s (4 atoms, 300 k-points, light settings) to 16 s (8 atoms, 144 k-points, spin-polarised, light settings) on 4 vCPUs (AMD EPYC), summing to 1.8 min.", "r²SCAN+rVV10 relaxation (4 atoms, 336 k-points, 5 steps): 16 s on 4 vCPUs (AMD EPYC).", "r²SCAN+rVV10 relaxation (4 atoms, 1,980 k-points, 7 steps): 28 s on 16 vCPUs (AMD EPYC).", "r²SCAN+rVV10 single point with band energies (4 atoms, 392 k-points, bands at 325 k-points): 7 s on 16 vCPUs (AMD EPYC).", "r²SCAN+rVV10 single point with density of states (4 atoms, 1,296 k-points): 11 s on 16 vCPUs (AMD EPYC).", "r²SCAN+rVV10+SOC single point with density of states (4 atoms, 1,296 k-points): 25 s on 16 vCPUs (AMD EPYC).", "Together these used 28 vCPU-minutes."]}}